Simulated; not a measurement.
{"subject": "A step of wet etching: the Si–O bond of Si(OSiH₃)F₂–OSiH₃, attacked in water by F⁻, with no further water molecules", "context": "The cluster is a free molecule that stands for one site of SiO₂, with no lattice to hold it. The etchant is met in ammonium fluoride and buffered HF. Clusters and etchants are crossed systematically, so this needn't be a workable etch, and one step's rate isn't a film's etch rate.", "cluster_smiles": "F[Si:1](F)(O[SiH3])[O:2][SiH3]", "etchant_smiles": "[F-:3]", "numbered_atoms": "1 is the centre, 2 leaves it, and 3 or an atom like it attacks. Protons on N, O, S and halogens are free to move, so the names are of the starting forms.", "total_charge": -1, "method": {"search": "A learned potential (OrbMol-v2), with a correction for the solvent that we fitted to DFT, searched at random for the complexes, intermediates and saddles, with protons passing directly or by way of the other molecules. It kept only paths on which the named etchant breaks the named bond, though a water may bind the centre too, and which leave the cluster's other bonds whole. So an attack by another of the molecules, on another bond or on a capping group may be faster. Most of that search ran on a quicker network that we taught to copy the potential, which then refined the lowest. All structures are closed shells, so no path by way of radicals, or of the solid's own electrons and holes, was searched.", "structures_and_vibrations": "B3LYP-D4 in PySCF, in a C-PCM continuum of water with SMD's radii (but at least 2 Å for metals), then converged the lowest candidates, followed each saddle downhill to both its ends by relaxations in short steps, and gave the vibrations, by differences of its forces. Its basis is def2-SVP on H to F, and def2-TZVP on heavier atoms without the main groups' f functions, with diffuse functions on N, chalcogens and halogens. Every structure, vibration and energy here is from DFT or beyond. ", "energies": "Final energies are single points by PySCF, in the def2-TZVPD basis with density fitting, in SMD's continuum of water at 25 °C, with SMD18's radii for Br and I and at least 2 Å for each metal. Elements past Kr have def2's scalar-relativistic core potentials, and there is no other relativity, no spin–orbit coupling and no counterpoise correction. The second continuum is C-PCM, with 1.2 times the van der Waals radii (1.32 Å for H, and at least 2.4 Å for metals) and no surface tensions. The values in a vacuum are on the same structures. There most ions with two or more negative charges don't bind their last electrons, which only the basis holds in. CCSD(T) is a composite estimate of its basis limit in a vacuum, with ωB97M-V's solvation energy added: Hartree–Fock in quadruple zeta, MP2's correlation extrapolated from triple and quadruple zeta (both by PySCF), and Psi4's DLPNO-CCSD(T) less its local MP2 in triple zeta, with its normal cut-offs, but for a tight one on pairs and looser ones on triples. The bases are jun-cc-pV(n+d)Z for H, B to F and Al to Cl, cc-pwCVnZ for the d block, and aug-cc-pwCVnZ less its highest diffuse shell for the heavier p block, with core potentials from Cu on. The d block's outer cores and the heavier p block's d shells are correlated, and other cores are frozen. On 14 small reactions of ours, the local approximation was 0.014 eV (0.6% of their mean size) from canonical CCSD(T) on average, and at most 0.04 eV (3%), and bound every complex a little too weakly.", "charges_and_bond_orders": "Charges, Wiberg's bond orders (both in intrinsic atomic orbitals) and frontier levels are ωB97M-V's in SMD. Atoms are numbered by their lines in that point's own structure, and angles are in degrees.", "free_energies": "A free energy adds to each method's energy the zero-point and thermal terms of a rigid rotor and harmonic oscillator, with Grimme's free-rotor entropy for soft modes, at 1 mol/L. Each state is the lowest arrangement that was found for it, with no symmetry number or entropy of conformers, so values are for one bond. Changes of conformer and of hydrogen bonds, the moves of protons away from an intermediate's centre or within the reactants' and products' complexes, and a metal's uptake of water are all taken to be fast.", "barriers_and_rates": "The barrier is the largest rise in free energy along the path, from the separate reactants, their complex, or any intermediate that is reached before that rise's top. B3LYP-D4, with estimated thermal terms, judges which minima off the path are so reached. But where such a minimum seemed deep enough to raise the barrier, and its way in lay within about 30 kJ/mol of that top, ωB97M-V at 25 °C settles it for all methods. Every method's barrier is along the path that is lowest by ωB97M-V, which needn't be its own lowest. Rates are Eyring's, with no tunnelling or recrossing. The continuum is that of pure water at 25 °C at every temperature, which is a rough stand-in for a hot or concentrated bath, and its own entropy is counted in the energy. Bringing molecules together costs a gas's entropy here, so a barrier from the separate reactants probably grows too fast with temperature, by roughly 15 kJ/mol in 100 K, and these rates give no reliable activation energy."}, "known_errors": "These calculations missed their check against measurements, in every method. On 31 measured rates of molecules in water, ωB97M-V's barriers are 13 kJ/mol (17%) off on average, which is over a hundredfold in rate. It orders 49 of 53 clearly different pairs of molecules' rates rightly, but its differences are about as far off as the measured ones are large. Against 19 etch rates of Si, Ge and their compounds, each taken as one site's barrier, it's 27 kJ/mol (30%) off, and orders only 16 of 21 clear pairs rightly, so it doesn't predict selectivities. Its 22 activation energies are 30 kJ/mol (51%) too low on average. No molecule tested an oxidation, fluoride's attack on Si, or any bond of Si or Ge but Si–O, and nothing tested HfO₂, ZrO₂, a low-k film or any III–V compound but AlN. For Si–O bonds, ωB97M-V's barriers are 13 kJ/mol (19%) too high on average for four methylsiloxanes with H₃O⁺ and OH⁻, but 30 (30%) too low against six etch rates of silica. The continuum alone hydrates a small ion too weakly, so with few waters the separate reactants lie too high, by tens of kJ/mol where there are none, and the levels above them are too low. The barrier can still be much higher, with so little water to carry a proton or hydrate the group that leaves. In our own tests, three new searches in place of the one, with an earlier and less thorough way of following them up, moved 102 barriers by 4 kJ/mol (6%) on average, 13 of them by over 10, and by at most 26. Converging and vibrating the structures again in a triple-zeta basis on every atom moved 21 smaller cases' barriers by 1.2 kJ/mol (1.4%) on average, and by at most 4. The forces leave out the grid's response. Adding it, on a finer grid, moved 34 structures' free energies by 0.3 kJ/mol on average (0.4% of a typical barrier), and by at most 3.", "separate_reactants": {"about": "The zero of every level is the cluster alone at 1 mol/L, and the etchant together with its waters at 1 mol/L, each in the continuum.", "cluster": {"centre": "Si2", "centre's_charge": 2.09, "centre's_neighbours": [{"atoms": "Si2–O6", "group": "O(Si), which leaves", "length_ang": 1.59, "bond_order": 0.78, "charge": -1.02, "hydrogen_bonds_accepted": 0}, {"atoms": "Si2–F1", "group": "F", "length_ang": 1.597, "bond_order": 0.64, "charge": -0.58, "hydrogen_bonds_accepted": 0, "angle_from_the_leaving_atom": 109}, {"atoms": "Si2–F3", "group": "F", "length_ang": 1.596, "bond_order": 0.64, "charge": -0.58, "hydrogen_bonds_accepted": 0, "angle_from_the_leaving_atom": 109}, {"atoms": "Si2–O4", "group": "O(Si)", "length_ang": 1.589, "bond_order": 0.78, "charge": -1.02, "hydrogen_bonds_accepted": 0, "angle_from_the_leaving_atom": 115}], "highest_filled_eV": -11.351, "lowest_empty_eV": 0.655, "imaginary_modes_counted_as_real_per_cm": ["36i"]}, "etchant_with_its_waters": {"molecules": "F⁻", "highest_filled_eV": -10.196}}, "mechanism": "associative: the centre takes a new group, and the bond breaks afterwards", "lowest_path_found": [{"point": "the reactants' complex", "molecules": "Si₃H₆O₂F₂ + F⁻", "free_energy_at_25_C_kJ_per_mol": {"ωB97M-V": 15.4, "PBE0-D3(BJ)": 16.0, "r²SCAN-D4": 13.7, "LC-ωPBE-D3(BJ)": 16.7, "CCSD(T)": 16.5, "ωB97M-V in C-PCM": 15.3}, "energy_without_thermal_terms_by_ωB97M-V_kJ_per_mol": -2.4, "centre": "Si2", "centre's_charge": 2.08, "centre's_neighbours": [{"atoms": "Si2–O6", "group": "O(Si), which leaves", "length_ang": 1.591, "bond_order": 0.77, "charge": -1.02, "hydrogen_bonds_accepted": 0}, {"atoms": "Si2–F1", "group": "F", "length_ang": 1.596, "bond_order": 0.64, "charge": -0.57, "hydrogen_bonds_accepted": 0, "angle_from_the_leaving_atom": 109}, {"atoms": "Si2–F3", "group": "F", "length_ang": 1.596, "bond_order": 0.64, "charge": -0.57, "hydrogen_bonds_accepted": 0, "angle_from_the_leaving_atom": 109}, {"atoms": "Si2–O4", "group": "O(Si)", "length_ang": 1.589, "bond_order": 0.78, "charge": -1.02, "hydrogen_bonds_accepted": 0, "angle_from_the_leaving_atom": 115}], "imaginary_modes_counted_as_real_per_cm": ["24i", "14i", "6i"]}, {"point": "saddle 1", "what": "Between the two ends of its descents, Si2–F8 forms.", "unstable_mode_per_cm": "87i", "that_mode_mostly_changes": ["Si2–F8"], "free_energy_at_25_C_kJ_per_mol": {"ωB97M-V": 24.0, "PBE0-D3(BJ)": 27.9, "r²SCAN-D4": 20.1, "LC-ωPBE-D3(BJ)": 30.3, "CCSD(T)": 26.8, "ωB97M-V in C-PCM": 26.9}, "energy_without_thermal_terms_by_ωB97M-V_kJ_per_mol": -4.0, "centre": "Si2", "centre's_charge": 2.06, "centre's_neighbours": [{"atoms": "Si2–O6", "group": "O(Si), which leaves", "length_ang": 1.596, "bond_order": 0.76, "charge": -1.01, "hydrogen_bonds_accepted": 0}, {"atoms": "Si2–F1", "group": "F", "length_ang": 1.593, "bond_order": 0.64, "charge": -0.57, "hydrogen_bonds_accepted": 0, "angle_from_the_leaving_atom": 113}, {"atoms": "Si2–F3", "group": "F", "length_ang": 1.592, "bond_order": 0.64, "charge": -0.57, "hydrogen_bonds_accepted": 0, "angle_from_the_leaving_atom": 114}, {"atoms": "Si2–O4", "group": "O(Si)", "length_ang": 1.615, "bond_order": 0.73, "charge": -1.03, "hydrogen_bonds_accepted": 0, "angle_from_the_leaving_atom": 110}, {"atoms": "Si2–F8", "group": "F", "length_ang": 2.9, "bond_order": 0.09, "charge": -0.94, "hydrogen_bonds_accepted": 0, "angle_from_the_leaving_atom": 76}]}, {"point": "intermediate 1", "what": "an adduct", "molecules": "Si₃H₆O₂F₃⁻", "free_energy_at_25_C_kJ_per_mol": {"ωB97M-V": -91.2, "PBE0-D3(BJ)": -84.7, "r²SCAN-D4": -98.1, "LC-ωPBE-D3(BJ)": -81.7, "CCSD(T)": -89.5, "ωB97M-V in C-PCM": -88.5}, "energy_without_thermal_terms_by_ωB97M-V_kJ_per_mol": -130.5, "centre": "Si2", "centre's_charge": 1.99, "centre's_neighbours": [{"atoms": "Si2–O6", "group": "O(Si), which leaves", "length_ang": 1.661, "bond_order": 0.68, "charge": -1.03, "hydrogen_bonds_accepted": 0}, {"atoms": "Si2–F1", "group": "F", "length_ang": 1.693, "bond_order": 0.51, "charge": -0.65, "hydrogen_bonds_accepted": 0, "angle_from_the_leaving_atom": 91}, {"atoms": "Si2–F3", "group": "F", "length_ang": 1.645, "bond_order": 0.59, "charge": -0.6, "hydrogen_bonds_accepted": 0, "angle_from_the_leaving_atom": 119}, {"atoms": "Si2–O4", "group": "O(Si)", "length_ang": 1.662, "bond_order": 0.68, "charge": -1.03, "hydrogen_bonds_accepted": 0, "angle_from_the_leaving_atom": 121}, {"atoms": "Si2–F8", "group": "F", "length_ang": 1.736, "bond_order": 0.47, "charge": -0.64, "hydrogen_bonds_accepted": 0, "angle_from_the_leaving_atom": 91}]}, {"point": "held point 1", "what": "No lower saddle was found for this part, in which Si2–O6 breaks. In its place this is the structure relaxed with Si2–O6 held apart, from which DFT falls to the bonded side when it's let go.", "force_left_on_that_bond_eV_per_ang": 0.02, "free_energy_at_25_C_kJ_per_mol": {"ωB97M-V": 27.1, "PBE0-D3(BJ)": 30.0, "r²SCAN-D4": 16.3, "LC-ωPBE-D3(BJ)": 40.1, "CCSD(T)": 23.6, "ωB97M-V in C-PCM": 46.2}, "energy_without_thermal_terms_by_ωB97M-V_kJ_per_mol": -0.1, "note": "By ωB97M-V, with the thermal terms, it lies under a neighbouring minimum, and so is no barrier from that side.", "centre": "Si2", "centre's_charge": 2.13, "centre's_neighbours": [{"atoms": "Si2–O6", "group": "O(Si), which leaves", "length_ang": 3.369, "bond_order": 0.04, "charge": -1.24, "hydrogen_bonds_accepted": 0}, {"atoms": "Si2–F1", "group": "F", "length_ang": 1.585, "bond_order": 0.66, "charge": -0.56, "hydrogen_bonds_accepted": 0, "angle_from_the_leaving_atom": 73}, {"atoms": "Si2–F3", "group": "F", "length_ang": 1.592, "bond_order": 0.65, "charge": -0.57, "hydrogen_bonds_accepted": 0, "angle_from_the_leaving_atom": 173}, {"atoms": "Si2–O4", "group": "O(Si)", "length_ang": 1.571, "bond_order": 0.81, "charge": -1.02, "hydrogen_bonds_accepted": 0, "angle_from_the_leaving_atom": 77}, {"atoms": "Si2–F8", "group": "F", "length_ang": 1.585, "bond_order": 0.66, "charge": -0.57, "hydrogen_bonds_accepted": 0, "angle_from_the_leaving_atom": 70}], "other_imaginary_modes_counted_as_real_per_cm": ["6i"]}, {"point": "the products' complex", "molecules": "Si₂H₃OF₃ + SiH₃O⁻", "free_energy_at_25_C_kJ_per_mol": {"ωB97M-V": 30.4, "PBE0-D3(BJ)": 32.0, "r²SCAN-D4": 20.2, "LC-ωPBE-D3(BJ)": 42.3, "CCSD(T)": 26.1, "ωB97M-V in C-PCM": 50.4}, "energy_without_thermal_terms_by_ωB97M-V_kJ_per_mol": 2.3, "centre": "Si2", "centre's_charge": 2.14, "centre's_neighbours": [{"atoms": "Si2–O6", "group": "O(Si), which leaves", "length_ang": 4.435, "bond_order": 0, "charge": -1.25, "hydrogen_bonds_accepted": 0}, {"atoms": "Si2–F1", "group": "F", "length_ang": 1.584, "bond_order": 0.66, "charge": -0.57, "hydrogen_bonds_accepted": 0}, {"atoms": "Si2–F3", "group": "F", "length_ang": 1.589, "bond_order": 0.66, "charge": -0.57, "hydrogen_bonds_accepted": 0}, {"atoms": "Si2–O4", "group": "O(Si)", "length_ang": 1.571, "bond_order": 0.81, "charge": -1.02, "hydrogen_bonds_accepted": 0}, {"atoms": "Si2–F8", "group": "F", "length_ang": 1.585, "bond_order": 0.66, "charge": -0.57, "hydrogen_bonds_accepted": 0}], "imaginary_modes_counted_as_real_per_cm": ["49i"]}], "barrier": {"at_25_C_kJ_per_mol": {"ωB97M-V": 121.6, "PBE0-D3(BJ)": 116.7, "r²SCAN-D4": 118.3, "LC-ωPBE-D3(BJ)": 124.0, "CCSD(T)": 115.6, "ωB97M-V in C-PCM": 138.9}, "range_over_the_methods_kJ_per_mol": 23.3, "that_range_as_percent_of_ωB97M-V's_barrier": 19, "by_ωB97M-V_it_runs": "from intermediate 1 to the products' complex", "its_parts_by_ωB97M-V_kJ_per_mol": {"energy_in_a_vacuum": 183.9, "the_continuum": -51.1, "zero_point_energy": -5.2, "thermal_enthalpy": 3.8, "minus_T_times_entropy": -9.9}, "the_same_rise_by_the_structures'_B3LYP-D4_kJ_per_mol": 121.9}, "rates": [{"celsius": 25, "barrier_by_ωB97M-V_kJ_per_mol": 121.6, "log10_of_the_rate_per_second_with_1_mol_per_L_of_etchant": {"ωB97M-V": -8.5, "PBE0-D3(BJ)": -7.7, "r²SCAN-D4": -7.9, "LC-ωPBE-D3(BJ)": -8.9, "CCSD(T)": -7.5, "ωB97M-V in C-PCM": -11.5}, "log10_of_the_dilute_rate_constant_from_the_separate_reactants_by_ωB97M-V_L_per_mol_s": 7.5}, {"celsius": 80, "barrier_by_ωB97M-V_kJ_per_mol": 120.4, "log10_of_the_rate_per_second_with_1_mol_per_L_of_etchant": {"ωB97M-V": -4.9, "PBE0-D3(BJ)": -4.2, "r²SCAN-D4": -4.5, "LC-ωPBE-D3(BJ)": -5.3, "CCSD(T)": -4.1, "ωB97M-V in C-PCM": -7.5}}], "net_reaction": {"about": "That bond's reaction with the neutral reagent, between separate molecules in the continuum with no explicit water, each at 1 mol/L but for water, which is pure. Against eight measured equilibria, ωB97M-V's net reactions are 28 kJ/mol (109%) too favourable for the four in which HF replaces a borate's OH, and 6 (47%) off on average for the rest. Against the NBS tables (Wagman et al., J. Phys. Chem. Ref. Data 11, Suppl. 2, 1982), ωB97M-V in SMD hydrates a lone HF 14 kJ/mol (43%) too weakly, and a water 4 kJ/mol (16%) too strongly, which by itself makes the side with HF too high.", "smiles": "F + F[Si](F)(O[SiH3])O[SiH3] >> F[Si](F)(F)O[SiH3] + O[SiH3]", "free_energy_at_25_C_kJ_per_mol": {"ωB97M-V": -13.7, "PBE0-D3(BJ)": -11.6, "r²SCAN-D4": -17.3, "LC-ωPBE-D3(BJ)": -9.1, "CCSD(T)": -13.4, "ωB97M-V in C-PCM": -10.6}, "energy_without_thermal_terms_by_ωB97M-V_kJ_per_mol": -11.5}, "other_saddles_or_held_points": {"about": "These are the structures' own B3LYP-D4 energies, with no thermal terms, above the reactants' complex. None is on the paths above.", "list": [{"between": ["intermediate 1", "a side reaction's product"], "is_a_saddle": false, "energy_kJ_per_mol": 1.9, "changing_bonds_ang": ["Si–O 3.77"]}]}, "starts_in_the_search": 11131, "doubts": ["Some of these results are doubtful; see the notes after them."], "series": ["Si–OSiH₃, with F or OSiH₃ on the centre, in which what changes is the number of OSiH₃ groups on the centre", "Si(OSiH₃)–OSiH₃, with OH or F on the centre, in which what changes is the number of F groups on the centre", "Si(OSiH₃)F₂–OSiH₃ with each etchant"], "structures_ang": {"the separate cluster": ["F 0.261 2.665 0.626", "Si -0.542 1.388 0.104", "F -1.991 1.951 -0.260", "O 0.155 0.840 -1.214", "Si 0.895 -0.224 -2.245", "O -0.681 0.331 1.283", "Si -0.407 -1.057 2.145", "H 0.279 -0.064 -3.579", "H 0.693 -1.600 -1.737", "H 2.336 0.105 -2.293", "H 0.588 -1.880 1.422", "H 0.105 -0.674 3.479", "H -1.691 -1.781 2.269"], "the reactants' complex": ["F -0.417 1.939 1.541", "Si -0.786 0.675 0.639", "F -2.279 0.298 1.060", "O 0.173 -0.540 0.995", "Si 1.452 -1.585 0.891", "O -0.767 1.118 -0.889", "Si -0.459 0.985 -2.510", "F -1.228 -0.105 4.580", "H 2.403 -1.264 1.978", "H 2.099 -1.419 -0.430", "H 0.930 -2.960 1.045", "H -1.751 0.840 -3.216", "H 0.233 2.218 -2.944", "H 0.396 -0.201 -2.741"], "saddle 1": ["F -0.609 2.516 0.413", "Si -0.858 0.946 0.499", "F -2.277 0.673 1.169", "O -1.034 0.446 -1.026", "Si -0.372 -0.118 -2.429", "O 0.353 0.168 1.189", "Si 1.324 -1.162 1.340", "F -0.787 1.997 3.200", "H 1.072 -0.384 -2.221", "H -0.553 0.903 -3.485", "H -1.069 -1.368 -2.806", "H 1.095 -1.759 2.674", "H 2.730 -0.722 1.206", "H 0.985 -2.137 0.277"], "intermediate 1": ["F 1.846 -0.367 1.930", "Si 1.136 -0.035 0.429", "F 2.639 0.205 -0.195", "O 0.464 -1.553 0.377", "Si -0.476 -2.345 -0.721", "O 0.303 1.250 1.073", "Si -0.777 2.332 0.461", "F 0.502 0.320 -1.148", "H 0.235 -2.541 -2.008", "H -1.752 -1.630 -0.967", "H -0.781 -3.675 -0.140", "H -1.212 3.187 1.592", "H -1.968 1.655 -0.109", "H -0.159 3.195 -0.576"], "held point 1": ["F 1.163 1.612 1.100", "Si 1.940 0.552 0.215", "F 3.194 1.340 -0.369", "O 1.094 -0.053 -0.961", "Si -0.061 -0.591 -2.024", "O -0.526 -1.086 1.823", "Si -1.713 -0.054 1.581", "F 2.559 -0.543 1.180", "H -0.879 -1.632 -1.371", "H 0.662 -1.154 -3.185", "H -0.889 0.558 -2.442", "H -1.676 0.644 0.247", "H -3.090 -0.667 1.627", "H -1.779 1.073 2.578"], "the products' complex": ["F 0.769 0.471 2.511", "Si 0.597 1.439 1.269", "F 0.261 2.868 1.877", "O -0.520 0.948 0.280", "Si -1.725 0.881 -0.865", "O 0.799 -1.589 -1.965", "Si 0.949 -2.139 -0.479", "F 2.015 1.584 0.577", "H -2.756 1.873 -0.484", "H -2.286 -0.484 -0.853", "H -1.144 1.218 -2.180", "H 1.752 -1.253 0.436", "H -0.350 -2.339 0.256", "H 1.638 -3.476 -0.380"]}, "notes_on_the_results": {"doubts": ["The highest point of the climb is the products' complex, and no saddle, so the barrier is only a rough one."]}, "run_times": ["search by a learned potential (OrbMol-v2) plus a model of solvation, 2 runs (13 to 14 atoms): 125 to 1,128 s each on 16 vCPUs (AMD EPYC).", "convergence of saddles, with the descents to their ends, by B3LYP-D4 in C-PCM water, in PySCF, 2 runs (14 atoms): 855 to 2,352 s each on 8 vCPUs (AMD EPYC, Intel Xeon).", "relaxation of the lowest candidates by B3LYP-D4 in C-PCM water, in PySCF, 3 runs (14 atoms): 139 to 2,019 s each on 8 vCPUs (AMD EPYC, Intel Xeon).", "vibrations by B3LYP-D4 in C-PCM water, in PySCF, 6 runs (13 to 14 atoms): 110 to 193 s each on 16 vCPUs (AMD EPYC, Intel Xeon).", "relaxation of the lowest candidates by B3LYP-D4 in C-PCM water, in PySCF, 5 runs (1 to 13 atoms): 10 to 272 s each on 4 vCPUs (AMD EPYC).", "search by a learned potential (OrbMol-v2) plus a model of solvation, 3 runs (2 to 9 atoms): 11 to 175 s each on 4 vCPUs (AMD EPYC).", "vibrations by B3LYP-D4 in C-PCM water, in PySCF, 3 runs (2 to 9 atoms): 7 to 130 s each on 4 vCPUs (AMD EPYC).", "def2-TZVPD single points in PySCF, in four functionals in SMD water, and in ωB97M-V also in C-PCM and a vacuum, 10 runs (1 to 14 atoms): 8 to 319 s each on 4 vCPUs (AMD EPYC, Intel Xeon)."]}